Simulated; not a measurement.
{"formula": "Sr2CaP4", "space_group": "Fdd2", "property": "vacancy", "of": {"defect": "Ca vacancy", "charge": 0}, "method": {"name": "r²SCAN+rVV10 supercell, relaxed in a fixed cell", "program": "dft", "known_error": "In 25 pure metals the vacancy's energy was 0.3 eV from the measured one on average and up to 1.1 eV off, and five vacancies other than O's in compounds with a gap were 0.2 to 1.1 eV too low; no alloy or metallic compound was checked, and of magnetic compounds only two oxides, whose O vacancies were 0.3 and 0.9 eV too high."}, "notes": ["It is in a supercell of 70 atoms that repeats every 11.2 Å.", "In the compound the chemical potential of Ca is at most its element's, and wherever it is lower, the vacancy costs less by as much.", "Only the neutral defect was calculated, though in a crystal with a gap a charged one may cost less."], "caution": "The crystal's structure or ground state is in some doubt; see the notes after the results.", "structure": {"cell": {"a": 14.197, "b": 17.255, "c": 5.632}, "sites": [["Sr", "16b", 0.0023, 0.1688, 0], ["Ca", "8a", 0, 0, 0.4885], ["P", "16b", 0.0799, 0.4991, 0.4914], ["P", "16b", 0.0958, 0.1724, 0.5006]], "relaxed_in": "r²SCAN+rVV10", "starting_structure": "a calculated one, made by putting other elements into a structure from the Materials Project or the Crystallography Open Database and relaxing it with the learned potential PET-OMat"}, "values": {"formation_energy_with_its_atom_put_in_its_element_eV": 4.71, "the_same_with_no_atom_moved_eV": 4.93, "element_as": "fcc Ca (space group Fm-3m)", "change_of_net_moment_muB": null}, "ground_state": {"method": "r²SCAN+rVV10", "program": "dft", "energy_above_hull_meV_per_atom": 14, "magnetic_order": "none"}, "notes_on_the_results": {"notes": ["Relaxing moves the nearest atoms: 8 P by between 0.05 Å inwards and 0.11 Å outwards.", "It has a moment of 1.80 μB. This cell's electrons don't divide between the spins in whole numbers, as a lone defect's would, so its moment is unsure. The crystal's gap in r²SCAN+rVV10 is 1.07 eV, and the vacancy leaves 2.0 empty states about 0.1 eV above the valence band.", "A learned potential (PET-OMat) gave DFT its first guess, and found no other low minimum by pushing the atoms around this vacancy. Four further starting structures for DFT had a new bond between two of the vacancy's anions. Those gave no clearly lower form. Also relaxed: the same site from a starting structure with bonded anions, 0.23 eV higher (its largest move is P's 1.43 Å and its shortest new contact is P–P at 2.18 Å); the same site from a starting structure with bonded anions, 0.38 eV higher (its largest move is P's 1.06 Å and its shortest new contact is P–P at 2.25 Å).", "The remaining notes are on the crystal's structure and ground state.", "At its size, the gap in r²SCAN+rVV10 is typically 20 to 40% too narrow, by our tests, and can be under half the real one."]}, "run_times": {"this_property": ["The learned potential PET-OMat, relaxations of a supercell with a vacancy (69 atoms, 1 defect position): 34 s on 16 vCPUs (Intel Xeon).", "r²SCAN+rVV10 relaxation in a fixed cell, 9 runs (9 k-points): from 41 s (69 atoms, 5 steps) to 4.7 min (69 atoms, spin-polarised, 8 steps) on 16 vCPUs, summing to 17 min.", "r²SCAN+rVV10 single point, 18 runs (69 atoms, spin-polarised): from 40 s to 3.8 min (both of those: 9 k-points) on 16 vCPUs, summing to 25 min.", "r²SCAN+rVV10 single point, 2 runs (14 atoms): 15 s (45 k-points) and 20 s (60 k-points) on 4 vCPUs (Intel Xeon).", "Together these used 11 vCPU-hours.", "Its runs, timed or not, include those on the perfect crystal, but not any shared ones behind its element's energy."]}}